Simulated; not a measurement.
{"formula": "LaIr5", "space_group": "P6/mmm", "property": "surface energy and work function", "of": {"face": "(0 0 0 1)", "terminations": ["LaIr2, with 3 Ir at 2.15 Å beneath it as cut", "3 Ir, with LaIr2 at 2.15 Å beneath it as cut"]}, "method": {"name": "r²SCAN on a slab", "program": "dft", "known_error": "In our r²SCAN tests, work functions were 0.2 eV too low on average and up to 0.7 (37 faces of 16 crystals), and five elements' mean surface energies within 21% of measurement; compounds' are untested."}, "notes": ["The surface stress is rough: in our test on one face of a metal, it went from 0.8 to 1.9 N/m with the mesh and the thickness.", "The cut breaks 24.2 Ir–Ir (2.65 Å) and 24.2 La–Ir (3.43 Å) bonds per nm², for the two new faces together.", "The slab's two sides differ, so its energy and stress are their means, and any pair of numbers is in the order of the terminations.", "The slab is bare and stoichiometric. A learned potential (PET-OMat) chose its cut and starting positions, from which r²SCAN relaxed it, with its middle held. A reconstruction may have been missed, and no other thickness was tried.", "The values leave out spin–orbit coupling.", "The remaining notes are on the crystal's structure and ground state.", "A real form can lie above another if it is made at high pressure or temperature. DFT can also misrank two forms, as r²SCAN puts rutile above anatase, and hcp Co above bcc."], "caution": "Some of these results are doubtful; see the notes after them.", "structure": {"cell": {"a": 5.353, "c": 4.303}, "sites": [["La", "1a", 0, 0, 0], ["Ir", "2c", "1/3", "2/3", 0], ["Ir", "3g", 0.5, 0, 0.5]], "relaxed_in": "r²SCAN", "starting_structure": "a measured one from the Crystallography Open Database", "slab": {"atoms": 24, "thickness_A": 17.2, "surface_cell": {"a": 5.35, "b": 5.35, "gamma": 120.0}}}, "values": {"mean_surface_energy_J_per_m2": 2.49, "work_function_eV": [4.17, 5.38], "mean_tensile_surface_stress_averaged_over_directions_N_per_m": 2.7, "outer_atoms_move_out_from_slab_middle_A": [{"La": -0.08, "Ir": -0.05}, {"Ir": -0.09}]}, "ground_state": {"method": "r²SCAN", "program": "dft", "energy_above_hull_meV_per_atom": 81, "magnetic_order": "none"}, "notes_on_the_results": {"notes": ["Relaxed in a learned potential, the crystal itself gains a little by distorting, which may have lowered this surface energy by up to 0.15 J/m².", "Another cut of this face gives 2.33 J/m².", "The remaining notes are on the crystal's structure and ground state.", "Another structure of this formula, one built by analogy with a form of LaCo₅, in space group Imma, lies 79 meV per atom below the crystal."]}, "run_times": {"this_property": ["The learned potential PET-OMat, first guess at the structure, which DFT may not use (6 atoms): 7 s on 4 vCPUs (AMD EPYC).", "The learned potential PET-OMat, screening and relaxations of candidate slabs, 3 runs (at most 112 atoms): from 60 s (1 face) to 5.5 min (12 faces) on 16 vCPUs, summing to 7.8 min.", "r²SCAN relaxation in a fixed cell, 5 runs (cell with vacuum): from 20 s (24 atoms, 49 k-points, 4 steps) to 2.1 min (48 atoms, 28 k-points, 7 steps) on 16 vCPUs (AMD EPYC), summing to 5.7 min.", "r²SCAN single point, 7 runs: from 18 s (12 atoms, 1,056 k-points) to 2.0 min (48 atoms, 66 k-points, cell with vacuum) on 16 vCPUs (AMD EPYC), summing to 6.0 min.", "r²SCAN single point, 3 runs (6 atoms): from 14 s (1,936 k-points) to 54 s (2,002 k-points) on 4 vCPUs (AMD EPYC), summing to 1.8 min.", "Together these used 5.3 vCPU-hours.", "These runs were for 5 cuts of its faces together."]}}